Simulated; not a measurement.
{"material": "ScZn2", "space_group": "P6_3/mmc (194)", "method": "Plane-wave PAW DFT in our DFT code, on a perfect, fully ordered crystal, which may really be disordered, or stable only at another pressure or temperature. The main method, r²SCAN, relaxed it at 0 K within its space group, and searched its primitive cell for a lower electronic or magnetic state. Its Fermi surface is in r²SCAN, PBEsol, LAK (the meta-GGA of Lebeda, Aschebrock and Kümmel) and HSE06, all from that structure and any moments, with no further search. Spin–orbit coupling is left out unless it's named. The interpolated bands were cut into sheets at a row of energies, for a thermal mean at 295 K, and Chambers's formula was summed over the electrons' semiclassical orbits on them, without magnetic breakdown. Except in any section on phonons, the scattering isn't calculated. Every state is assumed to have either the same mean free path λ or the same relaxation time, whose size then cancels from the weak-field Hall coefficient. In r²SCAN, PBEsol, LAK and HSE06 the sheets are the program's coarser ones, since the run with the usual ones failed. The Hall tensors for assumed scattering in r²SCAN, PBEsol, LAK and HSE06, at 295 K, and any bands' parts of them, come instead from further runs, in which our own code summed the weak-field limit of Chambers's formula over the sheets' triangles, with no orbits. Those sheets were cut at the usual accuracy.", "definitions": "The Hall tensor R is that of E = (R B) × J, and is negative for electrons. Its mean is a third of its trace. The Hall density is 1/|eR|, from that mean, and counts the carriers only for a single round pocket. ρλ is the resistivity times an equal path, and its mean is that of the mean conductivity. The Hall mobility is the size of the mean R over the mean resistivity, so in an anisotropic metal it mixes directions. It's left out where the anisotropy is extreme, or puts it above the mobility for every choice of axes. The ballistic conductance is per area of the named plane. x lies along a, y in the plane of a and b, and z at right angles to both.", "tests": "Our tests, as shares of a Hall tensor's largest component (or of 0.5e-10 m³/C, if that is more), for assumed scattering: in the main method, finer meshes and sheets moved about 4,000 metals' tensors at 0 K by a median 0.3%, about one in 100 by over 10%, and the worst by 56%. Our own sum over the triangles stands in for the orbits where the usual sheets failed, where ρλ differs over tenfold between directions, or where the tensors at 0 and 295 K lie very far apart. In PBEsol, VASP with BoltzTraP2 repeated 131 cells of up to 8 atoms within a median 2.5% for equal paths and 5% for equal times, though a tenth were over about 20% off, and the worst 73%. The finer settings moved the mean transverse magnetoresistance at 100 T nm by a median 0.3% of itself and up to 20%, where it's over 0.001%. HSE06's k-mesh is twice as coarse as the others', and neither it nor the phonons' meshes were tested.", "lab_check": "Our Hall coefficients missed their lab check, which was fixed beforehand for equal paths. In 15 nonmagnetic compounds at room temperature, two of them silicides and none an aluminide, the main method's differed from the measured ones by a median 59%, with one sign wrong, and 5 of 14 elements' signs were wrong too. For equal times the compounds' differed by 57%, with no sign wrong. With the phonons' own scattering they differed by 39%, with no sign wrong, in the 14 that gave a value. Most of the measurements are of films or were read off figures, and three doubtful ones were left out. Other studies of three of our worst misses, which we looked for only afterwards, differ from those used by up to tenfold and lie nearer to ours, so these figures may overstate our errors up to twofold.", "series": ["The Sc–Zn system: Hall coefficients", "Crystals in P6_3/mmc with 2+6 Zn and 4 X in the primitive cell: Hall coefficients", "Crystals in P6_3/mmc with 4 Sc and 2+6 X in the primitive cell: Hall coefficients"], "doubts": ["Some of these results are doubtful; see the notes after them."], "with_the_phonons'_scattering": "Its phonons weren't calculated, so its stability is unchecked too.", "Hall_coefficient_at_295_K_for_assumed_scattering_1e-10_m3_C": {"r²SCAN": {"equal_mean_free_paths": {"field along a": -1.16, "field along c": -1.87, "mean": -1.39}, "equal_relaxation_times": {"field along a": -0.845, "field along c": -1.04, "mean": -0.91}}, "PBEsol": {"equal_mean_free_paths": {"field along a": -0.971, "field along c": -1.15, "mean": -1.03}, "equal_relaxation_times": {"field along a": -1.03, "field along c": -0.688, "mean": -0.917}}, "LAK": {"equal_mean_free_paths": {"field along a": -0.856, "field along c": -2.36, "mean": -1.36}, "equal_relaxation_times": {"field along a": -0.05, "field along c": -0.708, "mean": -0.269}}, "HSE06": {"equal_mean_free_paths": {"field along a": -1.02, "field along c": -2.47, "mean": -1.5}, "equal_relaxation_times": {"field along a": -0.423, "field along c": -1.91, "mean": -0.918}}}, "its_mean_for_equal_paths": {"sign": "All 4 methods with a value have it negative, though they share that assumption.", "range_across_methods_1e-10_m3_C": 0.47, "as_percent_of_their_mean_size": 36.0}, "from_that_mean": {"r²SCAN": {"sign": "as of electrons", "Hall_density_1e22_per_cm3": 4.48, "Hall_density_per_atom": 0.74, "Hall_mobility_for_each_nm_of_path_cm2_V_s": 0.953}, "PBEsol": {"sign": "as of electrons", "Hall_density_1e22_per_cm3": 6.06, "Hall_density_per_atom": 1.0, "Hall_mobility_for_each_nm_of_path_cm2_V_s": 0.813}, "LAK": {"sign": "as of electrons", "Hall_density_1e22_per_cm3": 4.59, "Hall_density_per_atom": 0.759, "Hall_mobility_for_each_nm_of_path_cm2_V_s": 0.871}, "HSE06": {"sign": "as of electrons", "Hall_density_1e22_per_cm3": 4.16, "Hall_density_per_atom": 0.687, "Hall_mobility_for_each_nm_of_path_cm2_V_s": 0.9}}, "by_band_in_r²SCAN_for_equal_paths": {"about": "The bands near the Fermi level, upwards in energy, but for those with next to no part. Two that a screw axis sticks together on a face of the zone count as one.", "bands": [{"percent_of_the_conductivity": 2.2, "part_of_the_mean_Hall_coefficient_1e-10_m3_C": 0.856}, {"percent_of_the_conductivity": 47.2, "part_of_the_mean_Hall_coefficient_1e-10_m3_C": 2.75}, {"percent_of_the_conductivity": 46.4, "part_of_the_mean_Hall_coefficient_1e-10_m3_C": -4.22}, {"percent_of_the_conductivity": 4.1, "part_of_the_mean_Hall_coefficient_1e-10_m3_C": -0.78}]}, "magnetoresistance": {"about": "The rise of the resistivity in a field, in % and to no finer than 0.001, for equal paths. It depends only on the field times the path. A mean is over fields and currents along x, y and z. These values have no lab check.", "transverse_mean": {"r²SCAN": {"100 T nm": 4.5, "1000 T nm": 75.0}, "PBEsol": {"100 T nm": 4.4, "1000 T nm": 76.0}, "LAK": {"100 T nm": 4.4, "1000 T nm": 76.0}, "HSE06": {"100 T nm": 4.4, "1000 T nm": 79.0}}, "longitudinal_mean": {"r²SCAN": {"100 T nm": 2.4, "1000 T nm": 32.0}, "PBEsol": {"100 T nm": 2.5, "1000 T nm": 34.0}, "LAK": {"100 T nm": 2.3, "1000 T nm": 31.0}, "HSE06": {"100 T nm": 2.2, "1000 T nm": 30.0}}, "in_r²SCAN_at_100_T_nm": {"field along x": {"current along x": 2.5, "current along y": 4.2, "current along z": 3.4}, "field along y": {"current along x": 4.3, "current along y": 2.3, "current along z": 3.4}, "field along z": {"current along x": 5.8, "current along y": 5.8, "current along z": 2.5}}}, "Fermi_surface": {"r²SCAN": {"rho_lambda_1e-16_ohm_m2": {"along a": 13.4, "along c": 17.8, "mean": 14.6}, "mean_speed_1e5_m_s": 3.17, "ballistic_conductance_1e15_S_m2": {"(0001)": 0.438, "(10-10)": 0.537, "(11-20)": 0.539, "(10-11)": 0.525}}, "PBEsol": {"rho_lambda_1e-16_ohm_m2": {"along a": 11.6, "along c": 15.3, "mean": 12.7}, "mean_speed_1e5_m_s": 2.88, "ballistic_conductance_1e15_S_m2": {"(0001)": 0.512, "(10-10)": 0.62, "(11-20)": 0.621, "(10-11)": 0.606}}, "LAK": {"rho_lambda_1e-16_ohm_m2": {"along a": 14.4, "along c": 18.7, "mean": 15.6}, "mean_speed_1e5_m_s": 3.24, "ballistic_conductance_1e15_S_m2": {"(0001)": 0.412, "(10-10)": 0.501, "(11-20)": 0.504, "(10-11)": 0.491}}, "HSE06": {"rho_lambda_1e-16_ohm_m2": {"along a": 15.3, "along c": 20.5, "mean": 16.7}, "mean_speed_1e5_m_s": 3.76, "ballistic_conductance_1e15_S_m2": {"(0001)": 0.377, "(10-10)": 0.469, "(11-20)": 0.473, "(10-11)": 0.46}}}, "at_0_K": {"Hall_coefficient_1e-10_m3_C": {"r²SCAN": {"equal_mean_free_paths": {"field along a": -1.56, "field along c": -2.74, "mean": -1.95}, "equal_relaxation_times": {"field along a": -1.02, "field along c": -1.17, "mean": -1.07}}}, "largest_change_of_a_component_with_finer_meshes_and_sheets_in_r²SCAN": {"equal_mean_free_paths": {"1e-10_m3_C": 0.007, "percent_of_the_largest_component": 0.3}, "equal_relaxation_times": {"1e-10_m3_C": 0.005, "percent_of_the_largest_component": 0.4}}}, "copper_calculated_likewise": {"Hall_coefficient_at_295_K_1e-10_m3_C": {"with_the_phonons'_scattering": {"r²SCAN": -0.399, "PBEsol": -0.389, "RPBE": -0.477}, "equal_mean_free_paths": {"r²SCAN": -0.357, "PBEsol": -0.358, "LAK": -0.35, "HSE06": -0.375}, "equal_relaxation_times": {"r²SCAN": -0.452, "PBEsol": -0.453, "LAK": -0.444, "HSE06": -0.472}}, "transverse_magnetoresistance_at_100_T_nm_percent": {"r²SCAN": 0.027, "PBEsol": 0.027, "LAK": 0.027, "HSE06": 0.028}}, "structure_in_r²SCAN": {"conventional_cell": {"lengths_A": [5.2194, 5.2194, 8.4004], "angles_deg": [90.0, 90.0, 120.0]}, "primitive_vectors_A": [[5.2194, 0.0, 0.0], [-2.6097, 4.5201, 0.0], [0.0, 0.0, 8.4004]], "fractional_sites": [["Sc", 0.3333, 0.6667, 0.0619], ["Sc", 0.6667, 0.3333, 0.5619], ["Sc", 0.6667, 0.3333, 0.9381], ["Sc", 0.3333, 0.6667, 0.4381], ["Zn", 0.0, 0.0, 0.0], ["Zn", 0.0, 0.0, 0.5], ["Zn", 0.8292, 0.6584, 0.25], ["Zn", 0.3416, 0.1708, 0.25], ["Zn", 0.8292, 0.1708, 0.25], ["Zn", 0.1708, 0.3416, 0.75], ["Zn", 0.6584, 0.8292, 0.75], ["Zn", 0.1708, 0.8292, 0.75]]}, "notes_on_the_results": {"doubts": ["In HSE06 the program warned of a possible lower state, with a gap or unpaired spins, though true metals can get that warning too. None was searched for.", "In r²SCAN its bands' parts of the mean Hall coefficient for equal paths nearly cancel, so unequal scattering could change even its sign."]}, "run_times": ["r²SCAN relaxation of the crystal, with a search for lower electronic states, in our DFT code (12 atoms): 96 s on 32 vCPUs (AMD EPYC).", "r²SCAN Fermi sheets at 295 K, with their orbits in a magnetic field, in our DFT code, in which at least one calculation stopped for want of memory: 73 s on 16 vCPUs (AMD EPYC 9755).", "r²SCAN Fermi sheets at 295 K, with their orbits in a magnetic field, in our DFT code (12 atoms): 259 s on 16 vCPUs (AMD EPYC 9755).", "r²SCAN Fermi sheets at 0 K, with their orbits in a magnetic field, in our DFT code, 2 runs (12 atoms): 34 to 81 s each on 16 vCPUs (Intel Xeon).", "PBEsol Fermi sheets at 295 K, with their orbits in a magnetic field, in our DFT code, in which at least one calculation stopped for want of memory: 78 s on 16 vCPUs (Intel Xeon).", "PBEsol Fermi sheets at 295 K, with their orbits in a magnetic field, in our DFT code (12 atoms): 101 s on 16 vCPUs (Intel Xeon).", "LAK Fermi sheets at 295 K, with their orbits in a magnetic field, in our DFT code, in which at least one calculation stopped for want of memory: 69 s on 16 vCPUs (AMD EPYC).", "LAK Fermi sheets at 295 K, with their orbits in a magnetic field, in our DFT code (12 atoms): 79 s on 16 vCPUs (AMD EPYC).", "HSE06 Fermi sheets at 295 K, with their orbits in a magnetic field, in our DFT code, in which at least one calculation stopped for want of memory: 193 s on 16 vCPUs (AMD EPYC 9755).", "HSE06 Fermi sheets at 295 K, with their orbits in a magnetic field, in our DFT code (12 atoms): 113 s on 16 vCPUs (AMD EPYC).", "r²SCAN Fermi sheets at 295 K, for the sum over their triangles, in our DFT code (12 atoms): 407 s on 16 vCPUs (AMD EPYC).", "PBEsol Fermi sheets at 295 K, for the sum over their triangles, in our DFT code, 2 runs (12 atoms): 148 to 483 s each on 16 vCPUs (Intel Xeon).", "LAK Fermi sheets at 295 K, for the sum over their triangles, in our DFT code, 2 runs (12 atoms): 160 to 450 s each on 16 vCPUs (AMD EPYC, Intel Xeon).", "HSE06 Fermi sheets at 295 K, for the sum over their triangles, in our DFT code, in which at least one calculation stopped for want of memory, 2 runs: 239 to 320 s each on 16 vCPUs (AMD EPYC, Intel Xeon).", "HSE06 Fermi sheets at 295 K, for the sum over their triangles, in our DFT code, 2 runs (12 atoms): 568 to 615 s each on 32 vCPUs (AMD EPYC, Intel Xeon)."]}